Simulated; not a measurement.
{"formula": "CaTiN2", "space_group": "Pna2_1", "property": "electric field gradients and quadrupole couplings", "method": {"name": "r²SCAN", "program": "dft", "known_error": "In our tests on 74 crystals, 83 quadrupole couplings of various elements lay typically 10% from the measured ones, and within 25% four times in five, though small ones can be far off."}, "notes": ["The gradients are for atoms at rest. Vzz is the tensor's principal value of largest size. A coupling is the size of eQVzz/h, for the isotope's tabulated quadrupole moment Q (Stone, IAEA, INDC(NDS)-0833, 2021). A site's number counts its element's sites in the structure's order.", "The remaining notes are on the crystal's structure and ground state.", "The gap in r²SCAN is typically 20 to 30% too narrow, by our tests."], "caution": "Some of these results are doubtful; see the notes after them.", "values": {"sites": {"Ca": {"Vzz_1e21_V_per_m2": -1.39, "asymmetry": 0.89, "isotope": "43Ca", "quadrupole_coupling_size_MHz": 1.37, "highest_NQR_line_MHz": 0.269}, "Ti": {"Vzz_1e21_V_per_m2": 2.76, "asymmetry": 0.24, "isotope": "49Ti", "quadrupole_coupling_size_MHz": 16.5, "highest_NQR_line_MHz": 3.52}, "N1": {"Vzz_1e21_V_per_m2": -1.01, "asymmetry": 0.27, "Vzz_axis": "at 43° to its shortest bond (to Ti)", "isotope": "14N", "quadrupole_coupling_size_MHz": 0.498, "highest_NQR_line_MHz": 0.407}, "N2": {"Vzz_1e21_V_per_m2": 1.33, "asymmetry": 0.86, "Vzz_axis": "at 87° to its shortest bond (to Ti)", "isotope": "14N", "quadrupole_coupling_size_MHz": 0.657, "highest_NQR_line_MHz": 0.633}}}, "structure": {"cell": {"a": 6.025, "b": 7.364, "c": 5.288}, "sites": [["Ca", "4a", 0.0871, 0.1206, 0], ["Ti", "4a", 0.0663, 0.6264, 0.0251], ["N", "4a", 0.0449, 0.5929, 0.3797], ["N", "4a", 0.1171, 0.1604, 0.4622]], "relaxed_in": "r²SCAN", "starting_structure": "a calculated one from the Alexandria database"}, "ground_state": {"method": "r²SCAN", "program": "dft", "energy_above_hull_meV_per_atom": 14, "magnetic_order": "none"}, "notes_on_the_results": {"notes": ["By Löwdin's projections, N1's p orbital along the axis of Vzz holds 1.40 electrons, and the two across it 1.43 each on average; N2's p orbital along the axis of Vzz holds 1.44 electrons, and the two across it 1.44 each on average. These counts move charge from anions to cations, so they compare only between sites with like neighbours, and to about 0.03 electron. In our tests an imbalance of under 0.2 electron followed the gradient poorly.", "Where the asymmetry is near 1, Vzz's sign and axis say little.", "The remaining notes are on the crystal's structure and ground state.", "The crystal lies 14 meV per atom above another structure of this formula, a measured one (COD 4002732) in space group Pmmn."]}, "run_times": {"this_property": ["r²SCAN single point with electric field gradients (16 atoms, 160 k-points): 26 s on 4 vCPUs (AMD EPYC).", "r²SCAN single point (16 atoms, 160 k-points): 36 s on 4 vCPUs (AMD EPYC).", "Together these used 4.1 vCPU-minutes."]}}